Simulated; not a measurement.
{"formula": "Pb5Sn3Br16", "space_group": "Cm", "property": "Bader charges", "method": {"name": "r²SCAN+rVV10, with Bader's analysis of the density", "program": "our DFT code", "known_error": "In our tests on over 100 crystals, our DFT code's and VASP's mean charges of an element differed by 0.01 e in the median, and by about 0.3 e at most, in perchlorates, where our DFT code's match a calculation with all the electrons."}, "notes": ["A Bader charge is not an oxidation state: in a salt it's usually smaller, and in an alloy it also counts how the atoms share the space.", "Our own script averages the atoms' charges, and gives any maximum of the density on a bond between two like atoms of a non-metal or metalloid to those atoms.", "The values leave out spin–orbit coupling.", "The remaining notes are on the crystal's structure and ground state.", "Without spin–orbit coupling, the gap in r²SCAN+rVV10 of a halide of Tl or Pb is typically about 10% too narrow.", "With spin–orbit coupling a gap in r²SCAN+rVV10 is usually too narrow, so it needn't be nearer the real one than the gap without."], "structure": {"cell": {"a": 14.988, "b": 8.659, "c": 13.409, "beta": 90.28}, "sites": [["Pb", "2a", 0, 0, 0], ["Pb", "2a", 0.168, 0, 0.7366], ["Pb", "2a", 0.5006, 0, 0.2349], ["Pb", "4b", 0.4168, 0.2492, 0.4999], ["Sn", "2a", 0.6658, 0, 0.4995], ["Sn", "4b", 0.2495, 0.2492, 0.9999], ["Br", "2a", 0.1683, 0, 0.1272], ["Br", "2a", 0.3302, 0, 0.8738], ["Br", "2a", 0.3369, 0, 0.3687], ["Br", "2a", 0.4998, 0, 0.629], ["Br", "2a", 0.674, 0, 0.1243], ["Br", "2a", 0.8295, 0, 0.8751], ["Br", "2a", 0.8279, 0, 0.374], ["Br", "2a", 0.9906, 0, 0.6327], ["Br", "4b", 0.0833, 0.2567, 0.3709], ["Br", "4b", 0.0869, 0.2459, 0.8711], ["Br", "4b", 0.2525, 0.2637, 0.6278], ["Br", "4b", 0.4103, 0.263, 0.1301]], "relaxed_in": "r²SCAN+rVV10", "starting_structure": "a calculated one from the Alexandria database"}, "values": {"mean_charges_e": {"Pb": 1.2, "Sn": 1.19, "Br": -0.6}, "mean_basin_volumes_Å3": {"Pb": 25.3, "Sn": 23.6, "Br": 40.8}}, "ground_state": {"method": "r²SCAN+rVV10", "program": "our DFT code", "energy_above_hull_meV_per_atom": 53, "magnetic_order": "none"}, "notes_on_the_results": {"notes": ["The basins leave out 2% of the cell, where the density is under 0.001 electrons per bohr³."]}, "run_times": {"this_property": ["Our DFT code, r²SCAN+rVV10 single point with Bader charges (24 atoms, 48 k-points): 47 s on 16 vCPUs (Intel Xeon)."]}}